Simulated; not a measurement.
{"formula": "Ca3Ti2O7", "space_group": "Cmc2_1", "property": "phonon spectrum", "method": {"name": "harmonic phonons by finite displacements in r²SCAN", "program": "The DFT code for the forces and phonopy 4.13 for the interpolation, with our own scripts for the force constants and sums", "known_error": "In our tests of r²SCAN on insulators without moments, the highest optical frequency at Γ, without any longitudinal shift, was typically 1.3% from the measured one (91 crystals) and the entropy at 298 K 1.2% (62), with nine in ten within about 6 and 4%, but one soft polar mode was 30% too low."}, "notes": ["The force constants are from frozen waves at 6 distinct wavevectors, on a superlattice that is at least 10 Å across.", "The LO–TO splitting is from Born charges and ε∞ found by perturbation theory with r²SCAN.", "The sums over the modes are given whether or not the crystal survives to each temperature, and leave out anharmonicity and thermal expansion.", "An instability between the calculated wavevectors could be missed, as could a weak one to a uniform strain.", "The Debye temperature is that of a Debye spectrum with the same mean frequency, and can lie far from the usual one, which rests on the sound waves.", "The dispersion's lines are in the reciprocal axes of the conventional cell, and run from Γ up to the wave that doubles the primitive cell. A point with * is interpolated, which is least sure for the lowest branches, and can make a real mode imaginary. At ζ = 0 the longitudinal modes have their shift for that direction.", "Wavevectors q are in the reciprocal axes of the conventional cell.", "The remaining notes are on the crystal's structure and ground state.", "The gap in r²SCAN is typically 20 to 30% too narrow, by our tests."], "structure": {"cell": {"a": 19.385, "b": 5.406, "c": 5.451}, "sites": [["Ca", "4a", 0, 0.2462, 0], ["Ca", "8b", 0.1876, 0.2415, 0.0761], ["Ti", "8b", 0.0996, 0.2499, 0.5438], ["O", "4a", 0, 0.3215, 0.5516], ["O", "8b", 0.0843, 0.0388, 0.2446], ["O", "8b", 0.1121, 0.4601, 0.824], ["O", "8b", 0.1976, 0.1861, 0.5164]], "relaxed_in": "r²SCAN", "starting_structure": "a calculated one from the Materials Project"}, "values": {"has_imaginary_modes": false, "highest_frequency_cm-1": 805, "optical_frequencies_at_gamma_cm-1": [108, 110, 126, 126, 138, 141, 160, 162, 167, 170, 173, 173, 178, 180, 182, 205, 207, 213, 214, 216, 226, 228, 229, 238, 238, 249, 251, 252, 272, 274, 274, 276, 295, 297, 298, 312, 312, 322, 332, 335, 342, 349, 367, 376, 396, 409, 438, 443, 448, 450, 450, 477, 478, 480, 486, 506, 506, 515, 517, 518, 526, 529, 545, 547, 552, 664, 719, 791, 805], "frequencies_at_zone_boundary_cm-1": {"q = (1, 0, 0)": [68, 70, 82, 82, 118, 123, 130, 141, 150, 154, 156, 161, 167, 171, 173, 178, 178, 179, 183, 205, 208, 216, 219, 224, 227, 229, 237, 238, 240, 263, 263, 267, 270, 282, 284, 289, 302, 302, 306, 320, 327, 330, 339, 350, 364, 381, 398, 400, 434, 438, 444, 453, 464, 466, 478, 480, 480, 492, 506, 514, 517, 518, 528, 531, 542, 545, 556, 649, 724, 753, 791, 805], "q = (1/2, 1/2, 0)": [68, 94, 104, 118, 125, 126, 129, 133, 141, 157, 161, 166, 178, 180, 180, 189, 191, 195, 199, 202, 221, 228, 237, 239, 240, 243, 254, 256, 258, 263, 285, 287, 307, 308, 311, 319, 322, 334, 336, 350, 351, 358, 365, 365, 370, 376, 381, 388, 392, 398, 413, 416, 446, 451, 475, 477, 494, 503, 505, 519, 519, 522, 529, 531, 543, 544, 583, 586, 773, 777, 787, 791], "q = (1/2, 1/2, 1/2)": [85, 85, 96, 96, 123, 123, 130, 130, 142, 142, 156, 156, 165, 165, 168, 168, 173, 173, 190, 190, 214, 214, 233, 233, 238, 238, 254, 254, 265, 265, 279, 279, 284, 284, 307, 307, 321, 321, 327, 327, 349, 349, 361, 361, 372, 372, 377, 377, 421, 421, 454, 454, 464, 464, 476, 476, 493, 493, 508, 508, 512, 512, 528, 528, 564, 564, 571, 571, 755, 755, 770, 770], "q = (0, 0, 1/2)": [91, 91, 106, 106, 118, 118, 139, 139, 148, 148, 159, 159, 177, 177, 188, 188, 204, 204, 209, 209, 227, 227, 246, 246, 246, 246, 276, 276, 283, 283, 293, 293, 304, 304, 315, 315, 326, 326, 334, 334, 339, 339, 361, 361, 373, 373, 377, 377, 394, 394, 426, 426, 446, 446, 472, 472, 499, 499, 513, 513, 519, 519, 531, 531, 539, 539, 587, 587, 777, 777, 783, 783], "q = (1, 0, 1/2)": [94, 94, 111, 111, 128, 128, 132, 132, 138, 138, 160, 160, 176, 176, 193, 193, 213, 213, 219, 219, 227, 227, 249, 249, 249, 249, 260, 260, 267, 267, 282, 282, 287, 287, 318, 318, 330, 330, 339, 339, 345, 345, 362, 362, 378, 378, 387, 387, 399, 399, 429, 429, 452, 452, 470, 470, 494, 494, 510, 510, 523, 523, 530, 530, 542, 542, 580, 580, 780, 780, 784, 784]}, "dispersion_cm-1": {"(ζ, 0, 0)": {"ζ = 0": [0, 0, 0, 108, 110, 125, 126, 138, 141, 160, 162, 167, 170, 173, 173, 178, 180, 182, 206, 207, 213, 216, 226, 228, 229, 230, 237, 238, 249, 251, 252, 272, 274, 275, 287, 295, 297, 307, 312, 312, 322, 332, 335, 342, 367, 376, 396, 402, 438, 443, 448, 450, 450, 477, 478, 480, 486, 490, 506, 507, 517, 518, 526, 529, 545, 547, 552, 664, 709, 759, 791, 805], "ζ = 1/2*": [40, 41, 70, 99, 99, 122, 128, 144, 147, 154, 162, 168, 168, 173, 174, 174, 179, 185, 196, 205, 213, 214, 217, 221, 228, 235, 237, 240, 243, 256, 260, 267, 275, 281, 285, 290, 300, 304, 306, 321, 324, 329, 335, 347, 367, 378, 398, 400, 436, 441, 445, 452, 457, 469, 477, 482, 484, 491, 506, 513, 514, 519, 527, 530, 543, 546, 554, 656, 717, 757, 791, 805], "ζ = 1": [68, 70, 82, 82, 118, 123, 130, 141, 150, 154, 156, 161, 167, 171, 173, 178, 178, 179, 183, 205, 208, 216, 219, 224, 227, 229, 237, 238, 240, 263, 263, 267, 270, 282, 284, 289, 302, 302, 306, 320, 327, 330, 339, 350, 364, 381, 398, 400, 434, 438, 444, 453, 464, 466, 478, 480, 480, 492, 506, 514, 517, 518, 528, 531, 542, 545, 556, 649, 724, 753, 791, 805]}, "(0, ζ, 0)": {"ζ = 0": [0, 0, 0, 108, 110, 125, 138, 141, 151, 160, 166, 167, 173, 173, 178, 180, 182, 205, 207, 213, 214, 214, 226, 228, 229, 237, 238, 242, 249, 252, 272, 274, 275, 276, 295, 297, 298, 309, 312, 322, 332, 335, 342, 349, 358, 373, 396, 409, 438, 443, 448, 450, 450, 477, 477, 480, 485, 498, 506, 507, 515, 517, 519, 526, 529, 545, 552, 664, 719, 752, 792, 805], "ζ = 1/2*": [67, 94, 112, 113, 122, 128, 130, 133, 140, 157, 160, 172, 176, 179, 181, 189, 192, 197, 197, 202, 221, 224, 237, 239, 243, 243, 250, 252, 261, 276, 279, 296, 301, 303, 308, 322, 322, 333, 337, 350, 355, 355, 365, 368, 374, 375, 376, 385, 387, 405, 413, 416, 445, 452, 474, 478, 494, 503, 505, 518, 518, 524, 528, 532, 539, 546, 581, 589, 773, 777, 787, 791], "ζ = 1": [68, 70, 82, 82, 118, 123, 130, 141, 150, 154, 156, 161, 167, 171, 173, 178, 178, 179, 183, 205, 208, 216, 219, 224, 227, 229, 237, 238, 240, 263, 263, 267, 270, 282, 284, 289, 302, 302, 306, 320, 327, 330, 339, 350, 364, 381, 398, 400, 434, 438, 444, 453, 464, 466, 478, 480, 480, 492, 506, 514, 517, 518, 528, 531, 542, 545, 556, 649, 724, 753, 791, 805]}, "(0, 0, ζ)": {"ζ = 0": [0, 0, 0, 108, 110, 126, 138, 141, 146, 162, 162, 167, 170, 173, 178, 180, 182, 205, 207, 213, 214, 216, 226, 228, 228, 236, 238, 246, 251, 252, 268, 274, 275, 276, 295, 297, 298, 309, 312, 322, 330, 335, 342, 349, 367, 376, 396, 409, 437, 443, 448, 450, 450, 465, 478, 480, 484, 486, 506, 510, 515, 517, 518, 529, 545, 545, 547, 664, 719, 748, 791, 805], "ζ = 1/4*": [68, 70, 97, 115, 118, 127, 135, 137, 146, 157, 159, 166, 171, 173, 180, 187, 194, 207, 208, 220, 222, 226, 232, 233, 240, 241, 255, 256, 268, 278, 280, 280, 284, 292, 297, 299, 299, 310, 311, 324, 332, 338, 349, 373, 374, 381, 393, 398, 415, 422, 433, 434, 456, 461, 462, 477, 487, 503, 509, 511, 514, 519, 529, 535, 539, 541, 551, 634, 741, 762, 787, 803], "ζ = 1/2": [91, 91, 106, 106, 118, 118, 139, 139, 148, 148, 159, 159, 177, 177, 188, 188, 204, 204, 209, 209, 227, 227, 246, 246, 246, 246, 276, 276, 283, 283, 293, 293, 304, 304, 315, 315, 326, 326, 334, 334, 339, 339, 361, 361, 373, 373, 377, 377, 394, 394, 426, 426, 446, 446, 472, 472, 499, 499, 513, 513, 519, 519, 531, 531, 539, 539, 587, 587, 777, 777, 783, 783]}}, "density_of_states": {"bin_width_cm-1": 50, "percent_of_modes": [0, 3, 10, 12, 12, 11, 10, 8, 6, 7, 11, 3, 1, 0, 0, 5, 0]}, "mean_frequency_cm-1": 339, "mean_frequency_by_element_cm-1": {"Ca": 210, "Ti": 309, "O": 403}, "debye_temperature_of_the_mean_frequency_K": 650, "widest_gap_cm-1": 45, "branch_groups": [{"branches": 68, "range_cm-1": [0, 664], "kinetic_energy_percent": {"O": 56, "Ca": 26, "Ti": 17}}, {"branches": 4, "range_cm-1": [709, 805], "kinetic_energy_percent": {"O": 92}}], "zero_point_energy_meV_per_atom": 63.1, "vibrational_free_energy_meV_per_atom": {"50 K": 63, "100 K": 62, "200 K": 53, "298 K": 37, "600 K": -49, "1000 K": -219}, "vibrational_entropy_J_per_K_mol_atoms": {"50 K": 0.8, "100 K": 4.0, "200 K": 12.1, "298 K": 19.2, "600 K": 34.5, "1000 K": 46.7}, "isochoric_heat_capacity_J_per_K_mol_atoms": {"50 K": 2.2, "100 K": 7.7, "200 K": 15.8, "298 K": 19.6, "600 K": 23.3, "1000 K": 24.3}, "isochoric_specific_heat_at_298_K_J_per_g_K": 0.719, "mean_on_site_force_constant_N_per_m": {"Ca": 126, "Ti": 336, "O": 181}, "rms_displacement_along_one_axis_at_298_K_Å": {"Ca": 0.087, "Ti": 0.067, "O": 0.084}, "rms_displacement_along_one_axis_at_0_K_Å": {"Ca": 0.049, "Ti": 0.039, "O": 0.058}, "rms_displacement_by_axis_at_298_K_Å": {"Ca": {"a": 0.075, "b": 0.09, "c": 0.095}, "Ti": {"a": 0.071, "b": 0.066, "c": 0.065}, "O": {"a": 0.081, "b": 0.084, "c": 0.087}}}, "measured": ["Measured: heat capacity 57.2 cal/(mol K) (298 K).", "Measured: heat capacity 239.59 J/(mol K), or 19.966 J/(K·mol of atoms) (298 K).", "Measured: heat capacity 239.59 J/(mol K) (298 K).", "Measured: standard entropy 56.1 cal/(mol K), or 19.6 J/(K·mol of atoms) (298 K).", "Measured: standard entropy 234.8 J/(mol K), or 19.57 J/(K·mol of atoms) (298 K).", "Measured: standard entropy 234.7 J/(mol K), or 19.56 J/(K·mol of atoms) (298 K)."], "ground_state": {"method": "r²SCAN", "program": "dft", "energy_above_hull_meV_per_atom": 11, "magnetic_order": "none"}, "notes_on_the_results": {"notes": ["The optical frequencies at Γ are without the shift of the longitudinal modes, which takes none above the highest.", "The zone's boundary is listed only where a wave doubles the cell. The softest mode there has 39% of its kinetic energy on Ti, 36% on Ca and 25% on O, and moves the atoms mostly along c. Ca moves furthest."]}, "run_times": {"this_property": ["r²SCAN single point (24 atoms, 96 k-points): 46 s on 4 vCPUs (AMD EPYC).", "r²SCAN single point, 167 runs: from 15 s (24 atoms, 96 k-points) to 60 s (48 atoms, 48 k-points) on 16 vCPUs (AMD EPYC), summing to 1.7 h.", "r²SCAN DFPT permittivity and Born charges with their ground state (24 atoms, 75 k-points, further k-points of its own for the field's response): 49 s on 4 vCPUs (AMD EPYC 9R45).", "phonopy, phonon spectrum and thermal properties from given force constants (24 atoms): 6 s on 4 vCPUs (AMD EPYC).", "phonopy, phonon density of states from given force constants (24 atoms): 3 s on 4 vCPUs (AMD EPYC).", "phonopy, phonon dispersion from given force constants (24 atoms): 2 s on 4 vCPUs (AMD EPYC).", "Together these used 28 vCPU-hours."]}}